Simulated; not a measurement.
{"formula": "LaIr3P2", "space_group": "C2/m", "property": "core-level shift in X-ray photoemission", "of": {"line": "La 3d", "reference": "fcc lanthanum, in space group 225"}, "method": {"name": "r²SCAN without spin–orbit coupling, with a core electron lifted to the Fermi level on one atom in a supercell of 54 atoms, and the valence electrons relaxed (ΔSCF). Our own script subtracts the reference crystal's result", "program": "VASP 6.6.1", "known_error": "We have set no line of La against a measurement, and it may miss by more than other elements' did. In our tests on 43 lines of metals it missed the measured shifts by 0.3 eV on average, and Pd's and Pt's in intermetallics were about 0.6 too high."}, "notes": ["A real line of La is often split, since a hole can change the filling of the f shell or couple to it, and this gives only one energy for it. The shell needn't screen the hole here as it does in the reference, which can itself shift the line by 1 eV or more. In our tests, a second code's shift was 0.7 eV lower than VASP's for La in LaN, and 1.2 for Ce in CeO₂.", "The sites of La are numbered as the structure lists them, and a value without a site is the mean over its atoms.", "A positive shift is a higher binding energy than the reference's. The initial-state part is from the level's depth in the ground state, and the screening part is positive where the hole is screened less well than in the reference. Satellites, vibrations and surfaces are left out.", "The level's depth is from the crystal's own cell, and the screening part from two runs of the supercell with the same settings, with the hole and without. There the hole's atom is a species of its own, and the others may have softer PAW files.", "The reference was calculated at its structure as relaxed in r²SCAN."], "values": {"binding_energy_shift_eV": 0.16, "initial_state_part_eV": -1.2, "screening_part_eV": 1.36, "binding_energy_shift_by_site_eV": {"La1": 0.13, "La2": 0.17}, "initial_state_part_by_site_eV": {"La1": -0.9, "La2": -1.34}, "screening_part_by_site_eV": {"La1": 1.03, "La2": 1.52}, "counted_from": "the Fermi level", "reference_counted_from": "the Fermi level"}, "structure": {"cell": {"a": 16.052, "b": 3.949, "c": 9.805, "beta": 107.58}, "sites": [["La", "2a", 0, 0, 0], ["La", "4i", 0.1514, 0, 0.692], ["Ir", "2d", 0, 0.5, 0.5], ["Ir", "4i", 0.0475, 0, 0.3276], ["Ir", "4i", 0.2271, 0, 0.3972], ["Ir", "4i", 0.3263, 0, 0.0526], ["Ir", "4i", 0.364, 0, 0.7878], ["P", "4i", 0.2033, 0, 0.1356], ["P", "4i", 0.3641, 0, 0.5518], ["P", "4i", 0.4645, 0, 0.2256]], "relaxed_in": "r²SCAN", "starting_structure": "a calculated one from the Alexandria database"}, "ground_state": {"method": "r²SCAN", "program": "our DFT code", "energy_above_hull_meV_per_atom": 38, "magnetic_order": "none"}, "notes_on_the_results": {"notes": ["Only the shift is given, since we have no measured line of the reference to set a scale."]}, "run_times": {"this_property": ["VASP, r²SCAN ground state with its core levels, 2 runs: 25 s (1 atom, 18×18×18 k-mesh) and 54 min (18 atoms, 375 k-points) on 16 vCPUs (AMD EPYC).", "VASP, r²SCAN ΔSCF core-level binding energy from a ground state and a core-hole run, 3 runs: from 32 min (27 atoms, 3×3×3 k-mesh) to 3.2 h (54 atoms, 30 k-points) on 16 vCPUs (AMD EPYC), summing to 6.1 h.", "Together these used 112 vCPU-hours.", "Its runs, timed or not, include those on its reference."]}}